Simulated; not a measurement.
{"material": "amorphous Hf₇₀Al₂₅Si₅ oxynitride with 50% N", "nominal_atomic_percent": {"Al": 10.0, "Hf": 28.0, "N": 30.0, "O": 30.0, "Si": 2.0}, "how_its_cells_were_made": "The learned potential PET-MAD-S 1.6 cooled 6 melts of about 100 atoms (starting temperature 4400 to 4500 K) at 97 to 99 K/ps, with its pressure corrected to DFT's, to 45% of their starting temperature, and then to 300 K in a few ps. VASP, in r²SCAN+rVV10 without spin, then relaxed each glass's atoms and volume at 0 K. Springs kept the hot anions from pairing. So fast a quench leaves more disorder than a real glass has, and the composition may really crystallise or unmix.", "cell": "Number 5 of 6. One cell's values scatter about the glass's.", "atoms_in_the_cell": {"Al": 10, "Hf": 28, "N": 30, "O": 30, "Si": 2}, "structure": {"method": "A learned potential's quench, last relaxed in r²SCAN+rVV10 by our DFT code.", "cubic_cell_side_angstrom": 10.661, "positions_angstrom": {"Al": [[3.58, 2.37, 7.34], [4.71, 5.93, 2.34], [7.14, 0.33, 0.28], [6.74, 8.49, 4.55], [2.47, 2.16, 3.72], [9.94, 8.43, 8.03], [6.51, 8.8, 8.42], [6.85, 8.05, 1.5], [4.58, 0.52, 9.77], [1.95, 4.51, 0.78]], "Hf": [[1.58, 6.77, 2.89], [7.91, 5.95, 9.21], [7.6, 5.86, 4.27], [2.03, 8.85, 10.59], [4.01, 7.68, 4.99], [1.67, 10.19, 2.94], [8.17, 3.31, 6.65], [10.3, 1.25, 1.4], [7.71, 0.14, 6.6], [9.55, 9.16, 1.34], [8.02, 0.91, 3.64], [4.92, 10.52, 2.32], [4.69, 6.08, 10.17], [6.42, 2.87, 9.25], [10.24, 3.94, 3.55], [2.83, 4.77, 5.05], [0.11, 1.76, 6.11], [5.52, 3.06, 4.54], [4.64, 10.64, 5.68], [10.25, 6.2, 6.3], [5.58, 5.52, 6.78], [9.87, 8.76, 4.51], [7.6, 3.75, 1.56], [4.55, 3.22, 1.41], [2.56, 7.2, 7.88], [9.88, 6.03, 1.23], [1.43, 9.84, 6.84], [9.49, 1.3, 8.98]], "N": [[8.86, 7.11, 5.15], [9.12, 2.5, 2.5], [9.69, 10.47, 2.9], [6.17, 1.25, 5.31], [7.09, 4.42, 8.09], [4.24, 3.62, 6.2], [6.01, 7.0, 5.44], [10.25, 7.65, 2.69], [0.32, 8.19, 6.3], [6.14, 6.98, 8.7], [0.74, 4.82, 2.1], [2.17, 2.84, 8.4], [9.02, 0.05, 10.64], [3.61, 6.23, 6.37], [3.72, 3.41, 3.41], [9.42, 6.64, 8.18], [3.51, 6.24, 3.65], [1.09, 8.63, 8.74], [3.59, 5.19, 1.07], [8.78, 5.12, 2.7], [6.79, 4.33, 5.43], [5.11, 9.34, 4.17], [7.7, 1.68, 8.0], [8.93, 1.7, 5.34], [8.05, 9.74, 4.86], [10.42, 0.26, 7.53], [0.77, 9.97, 1.07], [5.88, 4.26, 0.06], [6.88, 9.89, 1.78], [5.05, 1.26, 0.69]], "O": [[0.46, 1.86, 10.23], [6.0, 4.74, 2.74], [8.31, 7.52, 0.5], [10.03, 2.95, 7.6], [2.97, 0.87, 6.57], [6.41, 2.2, 2.74], [3.56, 7.79, 9.55], [2.08, 8.48, 3.93], [1.29, 1.6, 2.57], [3.4, 0.62, 3.76], [1.02, 4.77, 9.98], [3.35, 9.57, 1.59], [8.25, 9.23, 8.0], [1.32, 5.38, 7.38], [7.08, 7.48, 3.11], [6.02, 10.07, 9.67], [0.82, 10.66, 5.0], [1.36, 7.18, 0.82], [3.25, 8.84, 6.66], [0.99, 5.71, 4.62], [2.67, 2.82, 0.43], [7.64, 2.16, 0.06], [4.81, 1.8, 8.53], [8.69, 4.8, 0.09], [5.91, 9.77, 7.02], [5.39, 7.14, 1.15], [1.36, 2.99, 4.88], [3.31, 5.3, 8.85], [9.47, 4.45, 5.42], [2.77, 0.43, 9.71]], "Si": [[1.85, 4.48, 8.63], [2.04, 1.93, 9.84]]}}, "density": {"method": "The volume that VASP's r²SCAN+rVV10 gave after the learned potential's quench.", "known_error": "It was 4% from the measured density (root mean square) in 45 oxide glasses and dense films.", "g_per_cm3": 8.53}, "thermal_conductivity": {"method": "Calculated by the harmonic theory of Allen and Feldman, in r²SCAN+rVV10 without spin, by our plane-wave PAW DFT code. That relaxed the cell's atoms again at its volume, to 0.003 eV/Å, and found its force constants by perturbation theory, at 500 eV and Γ. They were interpolated to 4×4×4 wavevectors, with the long-ranged forces of the Born charges. A mode's diffusivity sums its couplings to the others by the heat flux, and we gave that sum's delta function a Gaussian's standard deviation of 1.3 meV, which is four spacings of the lower half of the modes. The modes have Bose–Einstein statistics, and the structure is frozen at every temperature. Anharmonicity, the long free paths of sound waves, any electrons' heat and a film's interfaces are left out.", "known_error": "It usually reads low, and it failed its check on films. For about 55 bulk oxide glasses at room temperature, it gave a median 0.8 of the measured value, and 0.65 to 1.1 for eight in ten. About a quarter of those were measured as diffusivities, which we multiplied by our own heat capacities. For 19 oxide and nitride films the median was 0.8 too, but that range was 0.5 to 1.6, and it predicted the changes between one laboratory's films no better than assuming none. In–Zn and In–Ga–Zn oxides read 0.45 to 0.75, and no oxide of Hf or Zr could be checked. Other temperatures are nearly unchecked, and the cold values can be much lower still, as Si₃N₄'s was at 100 K.", "cautions": ["Some of these results are doubtful; see the notes after them."], "at_300_k_w_per_m_k": 0.797, "along_x_y_and_z_at_300_k_w_per_m_k": [0.749, 0.839, 0.803], "by_temperature_w_per_m_k": {"100 K": 0.37, "150 K": 0.518, "200 K": 0.638, "250 K": 0.729, "300 K": 0.797, "400 K": 0.885, "500 K": 0.935, "600 K": 0.965}, "notes_on_the_results": {"cautions": ["In this cell, the Bragg reflections are near or over our limit for a glass, so there may be some crystalline order."]}}, "dielectric_response": {"method": "Perturbation theory in r²SCAN+rVV10 by our DFT code, on a shifted 2×2×2 mesh, with the ions' part from the harmonic modes at Γ. One soft mode can dominate that part in a cell.", "known_error": "These weren't themselves checked against measurements. In 356 oxide cells both constants were a median 2% above those of a method in VASP, whose static constant erred by about 25% against measured oxides. That one was 1.6 to 1.8 times too high for five of nine films with much La or Zr, and only 0.4 to 0.6 of the four highest measured constants, those of Nb₂O₅, SrTa₂O₆, LaLuO₃ and a bismuth borate.", "electronic_dielectric_constant": 5.52, "static_dielectric_constant": 25.9, "mean_born_charges_e": {"Al": 2.92, "Hf": 4.81, "N": -3.18, "O": -2.53, "Si": 3.66}}, "run_times": ["r²SCAN+rVV10 relaxation, perturbation theory with a field and Allen–Feldman sums in our DFT code (100 atoms): 751 s on 16 vCPUs (AMD EPYC)."]}